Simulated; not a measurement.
{"formula": "SbAs", "space_group": "R-3m", "property": "electric field gradients and quadrupole couplings", "method": {"name": "r²SCAN+rVV10", "program": "dft", "known_error": "In our tests on 74 crystals, 83 quadrupole couplings of various elements lay typically 10% from the measured ones, and within 25% four times in five, though small ones can be far off."}, "notes": ["The gradients are for atoms at rest. Vzz is the tensor's principal value of largest size. A coupling is the size of eQVzz/h, for the isotope's tabulated quadrupole moment Q (Stone, IAEA, INDC(NDS)-0833, 2021).", "Spin–orbit coupling is left out, which can move the gradients at and beside Sb. In our tests it moved some heavy elements' by next to nothing, and Bi's in Bi₂Se₃ by over half."], "caution": "Some of these results are doubtful; see the notes after them.", "values": {"sites": {"Sb": {"Vzz_1e21_V_per_m2": -9.94, "asymmetry": 0.0, "isotope": "121Sb", "quadrupole_coupling_size_MHz": 131, "highest_NQR_line_MHz": 39.2}, "As": {"Vzz_1e21_V_per_m2": -3.99, "asymmetry": 0.0, "Vzz_axis": "along c", "isotope": "75As", "quadrupole_coupling_size_MHz": 30.0, "highest_NQR_line_MHz": 15.0}}}, "structure": {"cell": {"a": 4.053, "c": 22.042}, "sites": [["Sb", "6c", 0, 0, 0.111], ["As", "6c", 0, 0, 0.3819]], "relaxed_in": "r²SCAN+rVV10", "starting_structure": "a calculated one from the Alexandria database"}, "ground_state": {"method": "r²SCAN+rVV10", "program": "dft", "energy_above_hull_meV_per_atom": 13, "magnetic_order": "none"}, "notes_on_the_results": {"notes": ["By Löwdin's projections, As's p orbital along the axis of Vzz holds 1.18 electrons, and the two across it 1.09 each on average. These counts move charge from anions to cations, so they compare only between sites with like neighbours, and to about 0.03 electron. In our tests an imbalance of under 0.2 electron followed the gradient poorly.", "At Sb, a coarser mesh of k-points may change the gradient by up to a quarter, or by 0.04 × 10²¹ V/m² where it is small.", "The remaining notes are on the crystal's structure and ground state.", "The crystal lies 13 meV per atom above another structure of this formula, one from the Materials Project in space group R3m."]}, "run_times": {"this_property": ["r²SCAN+rVV10 single point with electric field gradients, 2 runs (4 atoms): 15 s (4,000 k-points) and 29 s (10,800 k-points) on 16 vCPUs (Intel Xeon).", "r²SCAN+rVV10 single point (4 atoms, 2,048 k-points): 41 s on 4 vCPUs (Intel Xeon).", "Together these used 14 vCPU-minutes."]}}